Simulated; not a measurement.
{"formula": "FeCrV2O8", "space_group": "C2/m", "property": "band gap", "method": {"name": "HSE06, without phonons or spin–orbit coupling", "program": "dft", "known_error": "In our tests on 44 magnetic insulators of 3d metals, HSE06 missed the measured gap, mostly an edge of absorption, by 0.7 eV on average, and was usually too wide."}, "notes": ["Whether the gap is direct is judged in the zone of the magnetic cell, which is twice as large as the crystal's primitive cell and folds its bands.", "Excitations within a partly filled d shell can absorb light far below this gap.", "The remaining notes are on the crystal's structure and ground state.", "r²SCAN+U can choose the wrong magnetic order, or give one to a crystal that really has none."], "values": {"band_gap_eV": 3.02, "gap_type": "indirect, but nearly direct", "least_direct_gap_eV": 3.03, "sizes_of_the_largest_moments_within_atomic_spheres_μB": {"Fe": 3.97, "Cr": 2.37}}, "structure": {"cell": {"a": 9.835, "b": 8.968, "c": 6.816, "beta": 107.23}, "sites": [["Fe", "4g", 0, 0.1866, 0], ["Cr", "4i", 0.2029, 0, 0.3583], ["V", "4h", 0, 0.2523, 0.5], ["V", "4i", 0.2719, 0, 0.8994], ["O", "4i", 0.1415, 0, 0.0428], ["O", "4i", 0.2073, 0, 0.6411], ["O", "8j", 0.0455, 0.1516, 0.3024], ["O", "8j", 0.1364, 0.3429, 0.0251], ["O", "8j", 0.1446, 0.3537, 0.6084]], "relaxed_in": "r²SCAN+U (U = 2.5 eV on Fe, 1 eV on Cr and 1 eV on V)", "starting_structure": "a calculated one from the Open Quantum Materials Database"}, "ground_state": {"method": "r²SCAN+U", "program": "dft", "energy_above_hull_meV_per_atom": 15, "band_gap_eV": 1.86, "magnetic_order": "antiferromagnetic"}, "run_times": {"this_property": ["HSE06 single point with band energies (48 atoms, 18 k-points, bands at 7 k-points, spin-polarised): 86 s on 32 vCPUs (AMD EPYC)."]}}